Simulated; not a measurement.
{"formula": "Na3As", "space_group": "P6_3/mmc", "property": "point defect", "of": {"defect": "N on As's site"}, "method": {"name": "HSE06 supercell at one k-point, with the atoms held where r²SCAN left them after a search in PBEsol, and corrected for its size", "program": "VASP 6.6.1, with our DFT code for the band gap and the permittivities, our DFT code for the step to the valence-band top, and pydefect 0.10.1 for the correction", "known_error": "This sort of defect wasn't checked systematically, but donors' levels deeper than 0.1 eV were 0.3 eV from measured ones on average, and anion vacancies' 0.5 eV; it binds localised holes less deeply than our study in r²SCAN, by up to 2 eV in the widest gaps. Any check of this hybrid's levels against measurement, here or in the notes, used r²SCAN's step from the supercell's highest filled level to the valence-band top. None was repeated with the hybrid's own step, which is used here. That step is calculated in our DFT code, and is taken to be the same in VASP."}, "notes": ["Charges from +4 to −2 were calculated, in a supercell of 48 atoms whose images lie 10.1 Å apart. There, at one mean-value k-point, away from Γ, VASP relaxed 27 defect structures with PBEsol, and then, with r²SCAN, the best at each charge that the defect held. A relaxation stops, often at its first step in the second functional, once it is predicted to gain under 4 meV more in the first or 8 meV in the second, and that gain is counted. One that runs out of steps may have up to 50 meV left. The size correction (after Kumagai and Oba) uses a static permittivity of 12.2 to 13.4 by axis.", "An electron that might trap itself beside it wasn't sought. Only the nearest neighbours are listed, so longer bonds may be left out."], "caution": "Some of these results are doubtful; see the notes after them.", "structure": {"cell": {"a": 5.04, "c": 8.976}, "sites": [["Na", "2b", 0, 0, 0.25], ["Na", "4f", "1/3", "2/3", 0.5808], ["As", "2c", "1/3", "2/3", 0.25]], "relaxed_in": "r²SCAN", "starting_structure": "a calculated one from the Materials Project"}, "values": {"host_band_gap_eV": 0.74, "stable_charges": [1, 0], "transition_levels": [{"charges": "+1/0", "above_valence_band_eV": 0.33, "below_conduction_band_eV": 0.41}]}, "ground_state": {"method": "r²SCAN", "program": "our DFT code", "energy_above_hull_meV_per_atom": 0, "magnetic_order": "none"}, "notes_on_the_results": {"notes": ["VASP then ran HSE06 on three of the defect's structures and on the perfect cell, with the atoms held. Those are the states that were stable in r²SCAN or might become so, and the hybrid hasn't tested any other charge. The valence-band top is the perfect cell's highest level, moved by HSE06's own step from its k-point to the true top, and the gap of 0.7 eV is HSE06's by our DFT code. The step from the perfect cell's highest filled level to the valence-band top is 0.12 eV, by two HSE06 runs in our DFT code on r²SCAN's structures: the perfect supercell at its one k-point, and the crystal's own cell on a k-mesh. Having only one k-point shifts that level, usually downwards through the exact exchange, and counting the step from it cancels that error.", "As the Fermi level rises through the gap, the defect's charge goes from +1 to 0. (+1/0) lies 0.33 eV above the valence-band top and 0.41 eV below the conduction-band bottom. No negative state was found to be stable in the gap.", "Counting from the valence-band top, the study from r²SCAN's energies, in the same gap, has (+1/0) at 0.27 eV. That study's energy at a charge of +1 isn't plain r²SCAN's, whose self-interaction tends to spread a carrier. The trapped hole's energy is taken from its orbital, as calculated in the same structure without that carrier.", "At a charge of 0, it has 7 Na at 2.40 to 2.84 Å, where As had 11 Na at 2.91 to 3.28 Å (of which 4 Na are now 3.69 to 3.90 Å away), and lies 0.4 Å off the site, and 2 Na atoms have moved 0.6 to 0.7 Å towards the defect's site. At a charge of +1, with one unpaired electron and 86% of the atoms' spin on one N, it has 7 Na at 2.44 to 3.35 Å, where As had 11 Na at 2.91 to 3.28 Å (of which 4 Na are now 3.56 to 3.82 Å away).", "At a charge of −2 at least one starting structure didn't settle, or rearranged the whole cell, and is left out.", "The remaining notes are on the crystal's structure and ground state.", "At its size, the gap in r²SCAN is typically 20 to 40% too narrow, by our tests, and can be under half the real one."]}, "run_times": {"this_property": ["Our DFT code, r²SCAN single point (8 atoms, 75 k-points): 5 s on 4 vCPUs (Intel Xeon).", "Our DFT code, HSE06 single point with band energies (8 atoms, 81 k-points, bands at 1 k-point): 29 s on 16 vCPUs (Intel Xeon).", "Our DFT code, r²SCAN single point with band energies (8 atoms, 144 k-points, bands at 4 k-points): 8 s on 4 vCPUs (Intel Xeon).", "Our DFT code, r²SCAN DFPT Γ-point phonons, permittivity and Born charges with their ground state (8 atoms, 320 k-points, further k-points of its own for the field's response): 54 s on 16 vCPUs (Intel Xeon).", "pydefect, finite-size charge corrections, 40 runs: 2 to 5 s each on 4 vCPUs (AMD EPYC), summing to 1.9 min.", "Our DFT code, HSE06 single point of the perfect supercell for the step to the valence-band top (48 atoms, 1 k-point): 25 s on 16 vCPUs (Intel Xeon).", "Our DFT code, HSE06 single point with band edges for the step to the valence-band top (8 atoms, 108 k-points): 12 s on 16 vCPUs (Intel Xeon).", "Its runs, timed or not, include those on the perfect crystal, and the semilocal search for the defect's structures."]}}